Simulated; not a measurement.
{"formula": "Sr2CaWO6", "space_group": "P2_1/c", "property": "elastic stiffness", "method": {"name": "r²SCAN, from the stresses under strains of about 1% with the atoms relaxed, at 0 K", "program": "dft", "known_error": "In our tests of r²SCAN on semiconductors and insulators without moments, the bulk modulus was typically 6% from the measured one (167 crystals), and the shear modulus 4%, mostly too high (57)."}, "notes": ["The constants are the independent ones, in Voigt's notation, with x along a and y in the plane of a and b.", "The first three moduli are a polycrystal's, as Hill's means of Reuss's and Voigt's bounds, and they give the sound speeds and the Debye temperature. The hydrostatic bulk modulus is a single crystal's, in the limit of zero pressure. The minimum conductivity is Cahill's estimate of what vibrations alone would carry in the same solid fully disordered, at high temperature, and isn't the crystal's.", "An elastically stable crystal can still have unstable vibrations.", "The values leave out spin–orbit coupling.", "The remaining notes are on the crystal's structure and ground state.", "In a wide-gap oxide of Ti, V, Nb, Ta, Mo or W, the gap in r²SCAN is typically 0 to 15% below the measured edge of absorption, by our tests."], "values": {"bulk_modulus_GPa": 127, "shear_modulus_GPa": 65.1, "young_modulus_GPa": 167, "poisson_ratio": 0.28, "elastically_stable": true, "elastic_constants_GPa": {"C11": 207, "C12": 103, "C13": 81.5, "C22": 198, "C23": 72.4, "C33": 230, "C44": 70.2, "C55": 62.5, "C66": 72.3, "C15": 2.1, "C25": -8.7, "C35": 11.3, "C46": -6.6}, "density_g_per_cm3": 5.93, "hydrostatic_bulk_modulus_GPa": 127, "bulk_modulus_bounds_GPa": [127, 128], "shear_modulus_bounds_GPa": [63.9, 66.3], "universal_anisotropy_index": 0.19, "bulk_over_shear_modulus": 1.96, "young_moduli_along_x_y_z_GPa": [145, 140, 188], "linear_compressibilities_along_x_y_z_per_TPa": [2.39, 2.84, 2.62], "longitudinal_sound_speed_km_per_s": 6.01, "transverse_sound_speed_km_per_s": 3.31, "mean_sound_speed_km_per_s": 3.69, "debye_temperature_K": 458, "minimum_lattice_thermal_conductivity_W_per_m_K": 1.2}, "structure": {"cell": {"a": 5.759, "b": 5.876, "c": 10.026, "beta": 125.22}, "sites": [["Sr", "4e", 0.2391, 0.0426, 0.7485], ["Ca", "2a", 0, 0, 0], ["W", "2d", 0.5, 0, 0.5], ["O", "4e", 0.1918, 0.1874, 0.4602], ["O", "4e", 0.2691, 0.7325, 0.4524], ["O", "4e", 0.3557, 0.0271, 0.2733]], "relaxed_in": "r²SCAN", "starting_structure": "a measured one from the Crystallography Open Database"}, "ground_state": {"method": "r²SCAN", "program": "dft", "energy_above_hull_meV_per_atom": 0, "magnetic_order": "none"}, "run_times": {"this_property": ["r²SCAN relaxation in a fixed cell for the elastic constants, 5 runs (20 atoms, 72 k-points): from 19 s (2 steps) to 33 s (4 steps) on 4 vCPUs, summing to 2.4 min.", "r²SCAN relaxation in a fixed cell for the elastic constants, 3 runs (20 atoms, 72 k-points, 4 steps): 13 to 20 s each on 16 vCPUs (AMD EPYC), summing to 47 s.", "r²SCAN relaxation in a fixed cell for the elastic constants (20 atoms, 72 k-points, 4 steps): 4 s on one H100 GPU.", "Together these used 22 vCPU-minutes and 4 s of an H100."]}}